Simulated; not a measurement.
{"formula": "RbAgCuF6", "space_group": "C2", "property": "effective masses", "method": {"name": "r²SCAN without spin–orbit coupling or phonons, as the bare bands' conductivity masses, averaged over each edge's carriers at 300 K", "program": "The DFT code and BoltzTraP2 26.3.1"}, "notes": ["A carrier's mass is the harmonic mean over directions.", "The distance to the next band is the least at one k-point, among the states within 0.1 eV of the edge.", "The moments are held in their order, which a real crystal may have lost at 300 K. Another order, even of nearly the same energy, can halve or double a heavy mass.", "Values are capped at 50 mₑ. A heavier mass is only rough, and the interpolation's noise can make it far too light.", "The remaining notes are on the crystal's structure and ground state.", "r²SCAN can choose the wrong magnetic order, or give one to a crystal that really has none."], "caution": "Some of these results are doubtful; see the notes after them.", "values": {"electron_mass_mₑ": 9.0, "electron_masses_by_direction_mₑ": {"along a": 3.1, "normal to the ab plane": "over 50", "along b": "over 50"}, "electron_density_of_states_mass_mₑ": 10, "effective_density_of_conduction_states_at_300_K_per_cm3": 8e+20, "distance_to_the_next_conduction_band_of_its_spin_eV": 0.4, "hole_mass_mₑ": 45, "hole_masses_by_direction_mₑ": {"at 3° from a": 16, "at 3° from the normal to the ab plane": "over 50", "along b": "over 50"}, "hole_density_of_states_mass_mₑ": 20, "effective_density_of_valence_states_at_300_K_per_cm3": 2.3e+21, "distance_to_the_next_valence_band_of_its_spin_eV": 0.29}, "structure": {"cell": {"a": 5.651, "b": 9.433, "c": 5.919, "beta": 91.24}, "sites": [["Rb", "2a", 0, 0, 0], ["Ag", "2b", 0, 0.3282, 0.5], ["Cu", "2b", 0, 0.6618, 0.5], ["F", "4c", 0.1222, 0.5079, 0.683], ["F", "4c", 0.1341, 0.7927, 0.6973], ["F", "4c", 0.2098, 0.1685, 0.6634]], "relaxed_in": "r²SCAN", "starting_structure": "a calculated one from the Alexandria database"}, "ground_state": {"method": "r²SCAN", "program": "dft", "energy_above_hull_meV_per_atom": 44, "magnetic_order": "antiferromagnetic", "kind_of_order_is_decided_in_this_method": false}, "notes_on_the_results": {"notes": ["Electrons: 3.15 mₑ along a, 110 normal to the ab plane and 170 along b, with a harmonic mean of 9.03. Their density-of-states mass, with all bands and valleys, is 10.0 mₑ. At the edge's own wavevector, the next band of its spin lies 0.56 eV higher. Among the states within 0.1 eV of the edge, that vertical distance falls to about 0.40 eV.", "Holes: 15.7 mₑ at 3° from a, 340 at 3° from the normal to the ab plane and 11000 along b, with a harmonic mean of 44.9. Their density-of-states mass, with all bands and valleys, is 20.1 mₑ. At the edge's own wavevector, the next band of its spin lies 0.31 eV lower. Among the states within 0.1 eV of the edge, that vertical distance falls to about 0.29 eV.", "The gap of these bands, 0.77 eV, is well under HSE06's, 2.54, but HSE06 can overstate the gaps of such compounds, so either may be the nearer.", "The magnetic cell is twice as large as the crystal's primitive cell. That folds the bands, so the next band can be the same one, brought from another wavevector.", "The remaining notes are on the crystal's structure and ground state.", "The magnetic order is undecided, since the lowest states are too close to rank with confidence.", "The gap depends on the order: in r²SCAN and on the same k-points, another state, with a net moment of 1.0 μB per formula unit, has a gap that is 0.16 eV wider.", "Without a U, the gap in r²SCAN of a compound with moments on an open d shell can be several times too narrow."], "on_the_method": {"known_error": "We have no test on magnets or on bands as narrow as its electrons' and holes', whose masses depend strongly on the functional, and whose real carriers often hop as small polarons."}}, "run_times": {"this_property": ["r²SCAN single point with band energies, 4 runs (18 atoms, 120 k-points, spin-polarised): from 43 s (bands at 58 k-points) to 2.2 min (bands at 320 k-points) on 16 vCPUs (Intel Xeon), summing to 6.6 min.", "BoltzTraP2, band interpolation and Boltzmann transport (18 atoms, 10 bands, 262 irreducible k-points): 6 s on 4 vCPUs (AMD EPYC).", "Together these used 1.8 vCPU-hours."]}}